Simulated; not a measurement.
{"formula": "Sr6NbO8", "space_group": "Fm-3m", "property": "relaxed structure and formation energy", "method": {"name": "r²SCAN", "program": "dft", "known_error": "On oxides and halides in our tests, it missed measured formation enthalpies by 0.07 eV per atom and volumes by 1% on average. Its competing phases and elements may have used any of our builds. Put on one zero, their energies agreed within 0.13 meV per atom in nine of ten, but about one magnetic run in fifty ended in another state."}, "notes": ["A learned potential took the relaxation's first steps, and DFT finished it. No distortion of lower symmetry was looked for, except any that an order of spins or orbitals brings, so the crystal may be unstable against one.", "The hull is built from a list of measured and predicted phases of these elements, in the same method. Most of those were relaxed by a learned potential and then loosely by DFT, which in a few left the potential's cell as it was.", "In our tests the cohesive energies of 22 transition metals missed by 0.4 eV per atom on average, and a compound carries its elements' errors in proportion.", "A label such as O1 counts that element's sites, in the structure's order.", "The formation energy is relative to fcc Sr (ferromagnetic in r²SCAN, unlike the real metal; the moments lower that metal by about 8 meV per Sr atom), bcc Nb and O₂ molecules.", "Our list of phases has no other structure of this formula, so none was compared.", "Its gap is called direct or indirect in the zone of the magnetic cell, which is twice as large as the crystal's primitive cell and folds its bands.", "r²SCAN can choose the wrong magnetic order, or give one to a crystal that really has none."], "caution": "Some of these results are doubtful; see the notes after them.", "structure": {"cell": {"a": 10.1}, "sites": [["Sr", "24d", 0, 0.25, 0.25], ["Nb", "4a", 0, 0, 0], ["O", "8c", 0.25, 0.25, 0.25], ["O", "24e", 0.2092, 0, 0]], "relaxed_in": "r²SCAN", "before_relaxation": {"source": "a calculated one from the Alexandria database", "space_group": "Fm-3m", "cell": {"a": 10.183}, "sites": [["Sr", "24d", 0, 0.25, 0.25], ["Nb", "4a", 0, 0, 0], ["O", "8c", 0.25, 0.25, 0.25], ["O", "24e", 0.2087, 0, 0]]}}, "values": {"formation_energy_eV_per_atom": -2.957, "energy_above_hull_meV_per_atom": 65, "cohesive_energy_eV_per_atom": 5.62, "band_gap_eV": 0.28, "gap_is_direct": false, "least_direct_gap_eV": 0.47, "density_g_per_cm3": 4.81, "volume_Å3_per_atom": 17.17, "magnetic_order": "antiferromagnetic", "kind_of_order_is_decided_in_this_method": true, "net_moment_μB_per_formula_unit": 0.0, "dimensions_of_bonding": 3, "is_polar": false, "nearest_neighbours_Å": {"Nb–O": 2.11, "Sr–O": 2.53}, "neighbours": {"Sr": "6 O (2 at 2.53 and 4 at 2.56 Å) [SrO₆ octahedron, angles 71 to 109°]", "Nb": "6 O at 2.11 Å [NbO₆ octahedron]", "O1": "6 Sr at 2.53 Å", "O2": "1 Nb at 2.11 Å and 4 Sr at 2.56 Å"}, "shortest_distances_of_other_pairs_Å": {"Sr–Sr": 3.57, "Sr–Nb": 3.57}, "lowest_mixture_of_other_formulas": [{"formula": "Sr6Nb2O11", "space_group": "P1", "share_of_atoms": 0.507, "formation_energy_eV_per_atom": -3.145, "structure_is_from": "Alexandria"}, {"formula": "SrO", "space_group": "Fm-3m", "share_of_atoms": 0.48, "formation_energy_eV_per_atom": -2.976, "structure_is_from": "the Materials Project"}, {"formula": "Nb", "share_of_atoms": 0.013}], "energy_above_that_mixture_meV_per_atom": 65}, "notes_on_the_results": {"notes": ["Through its 6 O, Sr shares edges with 8 Sr and 2 Nb, and corners with 6 Sr (Sr–O–Sr 161 to 180°). Through its 6 O, Nb shares edges with 12 Sr.", "A distortion to a lower symmetry strains the crystal by up to 0.6% and shifts atoms by up to 0.07 Å, which is averaged out in the structure that is given. Before that averaging, Nb has 6 O (2 at 2.03 and 4 at 2.15 Å).", "Without a U, the gap in r²SCAN of a compound with moments on an open d shell can be several times too narrow."]}, "run_times": {"relaxation_and_ground_state": ["The learned potential PET-MAD, first guess at the structure, which DFT may not use (15 atoms): 12 s on 4 vCPUs (AMD EPYC).", "r²SCAN single point, 12 runs (15 atoms): from 9 s (4×4×4 k-mesh, spin-polarised, light settings) to 23 s (7×7×7 k-mesh, spin-polarised) on 4 vCPUs (AMD EPYC), summing to 3.1 min.", "r²SCAN single point, 3 runs (30 atoms, spin-polarised): from 13 s to 17 s (both of those: 64 k-points, light settings) on 16 vCPUs (AMD EPYC), summing to 45 s.", "r²SCAN relaxation, 5 runs (15 atoms): from 9 s (6×6×6 k-mesh, 6 steps) to 18 s (144 k-points, spin-polarised, 7 steps) on 16 vCPUs (AMD EPYC), summing to 76 s.", "r²SCAN single point with band energies, 2 runs (30 atoms, 72 k-points, spin-polarised): 26 s (bands at 19 k-points) and 43 s (bands at 70 k-points) on 16 vCPUs (AMD EPYC).", "Together these used 64 vCPU-minutes."]}}